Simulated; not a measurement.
{"formula": "NiPt6Sn", "space_group": "P4/mmm", "property": "orbital make-up of the electronic states", "method": {"name": "r²SCAN, with Löwdin's projections of the states", "program": "our DFT code", "known_error": "In our tests on 61 crystals, our DFT code and VASP agreed within 0.05 eV on a centre and 1 point on a share nine times in ten, but another choice of orbitals often changes a share by 10 to 60% of itself, and typically moves a centre by 0.1 eV, or by 0.3 for an early metal's d and 0.7 for a metal's p."}, "notes": ["Our DFT code projects the states on free atoms' orbitals, made orthogonal by Löwdin's method, and our own script averages over energy, so counts and shares are approximate.", "A shell's centre is the mean energy of the middle 80% of its filled states, over all its element's atoms, and its marks are the means around their 10% and 90% points. Its count includes its share of the bonds, so a formally empty shell has one too.", "Energies are from the Fermi level, and states are counted down to −12 eV, or −17 for Sn 5s and Sn 5p. A shell may have gaps between its marks, so its centre is a mean and needn't be a level. Weight in a distant band can pull a mark far out, and the centre too.", "Densities of states are of both spins, and are converged to about 5%, except beside narrow peaks and in dips. Those at the Fermi level are averaged over about 0.1 eV, so beside a steep edge they take in its tail.", "The rest of the states lies in shells that aren't named, such as most elements' outer s, or in no orbital, as between the atoms. Most metals' empty p shells aren't projected on, so their neighbours' counts and shares take in part of that weight.", "These states are calculated without spin–orbit coupling, which would split Pt 5d and Sn 5p.", "The remaining notes are on the crystal's structure and ground state.", "r²SCAN can give a metal moments that are too large, or that the real one lacks, and can choose the wrong order."], "caution": "The crystal's structure or ground state is in some doubt; see the notes after the results.", "values": {"filled_shells": {"Ni 3d": {"electrons_per_atom": 8.5, "centre_eV": -2.66, "lower_mark_eV": -4.7, "upper_mark_eV": -0.8}, "Pt 5d": {"electrons_per_atom": 9.0, "centre_eV": -3.43, "lower_mark_eV": -5.9, "upper_mark_eV": -1.0}, "Sn 5s": {"electrons_per_atom": 1.4, "centre_eV": -8.21, "lower_mark_eV": -10.8, "upper_mark_eV": -1.0}, "Sn 5p": {"electrons_per_atom": 2.5, "centre_eV": -5.26, "lower_mark_eV": -7.8, "upper_mark_eV": -1.8}}, "states_at_the_fermi_level_per_eV_per_atom": 0.86, "mean_states_per_eV_per_atom_in_ranges_from_the_fermi_level": {"−1.5 to 0 eV": 1.07, "−0.3 to 0 eV": 0.84, "0 to 0.3 eV": 0.83, "0 to 1.5 eV": 0.43}, "shares_at_the_fermi_level_percent": {"Pt 5d": 76, "Ni 3d": 11, "Sn 5p": 3, "Sn 5s": 2, "the rest": 9}, "states_at_the_fermi_level_per_eV_per_atom_of_its_element": {"Ni 3d": 0.76, "Pt 5d": 0.87, "Sn 5s": 0.12, "Sn 5p": 0.18}}, "structure": {"cell": {"a": 3.957, "c": 7.872}, "sites": [["Ni", "1a", 0, 0, 0], ["Pt", "1c", 0.5, 0.5, 0], ["Pt", "1d", 0.5, 0.5, 0.5], ["Pt", "4i", 0, 0.5, 0.2382], ["Sn", "1b", 0, 0, 0.5]], "relaxed_in": "r²SCAN", "starting_structure": "a calculated one from the Alexandria database"}, "ground_state": {"method": "r²SCAN", "program": "our DFT code", "energy_above_hull_meV_per_atom": 44, "magnetic_order": "antiferromagnetic"}, "notes_on_the_results": {"notes": ["Within 1.5 eV of the Fermi level the density of states, per eV and atom and averaged over about 0.1 eV, is highest (1.53) at −1.40 eV. Within 1.5 eV of the Fermi level it is lowest (0.13) at +0.95 eV.", "The remaining notes are on the crystal's structure and ground state.", "In its magnetic order, a distortion strains the crystal by up to 0.9% and shifts atoms by up to 0.04 Å, which is averaged out in the structure that is given."]}, "run_times": {"this_property": ["Our DFT code, r²SCAN single point with density of states (16 atoms, 225 k-points, 1,700-point k-mesh for the density of states, spin-polarised): 5.5 min on 16 vCPUs (AMD EPYC)."]}}